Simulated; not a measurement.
{"formula": "LiZrPdTl", "space_group": "F-43m", "property": "orbital make-up of the electronic states", "method": {"name": "r²SCAN, with Löwdin's projections of the states", "program": "our DFT code", "known_error": "In our tests on 61 crystals, our DFT code and VASP agreed within 0.05 eV on a centre and 1 point on a share nine times in ten, but another choice of orbitals often changes a share by 10 to 60% of itself, and typically moves a centre by 0.1 eV, or by 0.3 for an early metal's d and 0.7 for a metal's p."}, "notes": ["Our DFT code projects the states on free atoms' orbitals, made orthogonal by Löwdin's method, and our own script averages over energy, so counts and shares are approximate.", "A shell's centre is the mean energy of the middle 80% of its filled states, over all its element's atoms, and its marks are the means around their 10% and 90% points. Its count includes its share of the bonds, so a formally empty shell has one too.", "Energies are from the valence-band top, and states are counted down to −12 eV, or −17 for Zr 4d, Tl 6s and Tl 6p. A shell may have gaps between its marks, so its centre is a mean and needn't be a level. Weight in a distant band can pull a mark far out, and the centre too.", "The shares of the highest filled and the lowest empty state are means over any states that are degenerate with them. Those within 0.3 eV can differ, since a flatter band nearby can outweigh that state.", "The rest of the states lies in shells that aren't named, such as most elements' outer s, or in no orbital, as between the atoms. Most metals' empty p shells aren't projected on, so their neighbours' counts and shares take in part of that weight.", "These states are calculated without spin–orbit coupling, which would split Tl 6p.", "The remaining notes are on the crystal's structure and ground state.", "In an intermetallic compound, boride, carbide or silicide of a transition metal, the gap in r²SCAN can be too wide as well as too narrow."], "values": {"filled_shells": {"Zr 4d": {"electrons_per_atom": 3.1, "centre_eV": -1.71, "lower_mark_eV": -5.0, "upper_mark_eV": -0.3}, "Pd 4d": {"electrons_per_atom": 9.2, "centre_eV": -3.42, "lower_mark_eV": -4.2, "upper_mark_eV": -2.5}, "Tl 6s": {"electrons_per_atom": 1.3, "centre_eV": -7.22, "lower_mark_eV": -8.1, "upper_mark_eV": -3.2}, "Tl 6p": {"electrons_per_atom": 2.8, "centre_eV": -2.09, "lower_mark_eV": -4.3, "upper_mark_eV": -0.5}}, "shares_within_0.3_eV_of_the_valence_band_top_percent": {"Zr 4d": 78, "Tl 6p": 12, "Pd 4d": 4, "the rest": 6}, "shares_within_0.3_eV_of_the_conduction_band_bottom_percent": {"Zr 4d": 57, "Pd 4d": 19, "Tl 6p": 14, "Tl 6s": 1, "the rest": 9}, "shares_of_the_highest_filled_state_percent": {"Zr 4d": 87, "Tl 6p": 6, "the rest": 6}, "shares_of_the_lowest_empty_state_percent": {"Zr 4d": 55, "Pd 4d": 22, "Tl 6p": 12, "the rest": 11}}, "structure": {"cell": {"a": 6.545}, "sites": [["Li", "4a", 0, 0, 0], ["Zr", "4c", 0.25, 0.25, 0.25], ["Pd", "4b", 0.5, 0.5, 0.5], ["Tl", "4d", 0.75, 0.75, 0.75]], "relaxed_in": "r²SCAN", "starting_structure": "a calculated one from the Open Quantum Materials Database"}, "ground_state": {"method": "r²SCAN", "program": "our DFT code", "energy_above_hull_meV_per_atom": 17, "magnetic_order": "none"}, "run_times": {"this_property": ["Our DFT code, r²SCAN single point with density of states (4 atoms, 8×8×8 k-mesh, 15×15×15 k-mesh for the density of states): 20 s on 4 vCPUs (Intel Xeon)."]}}